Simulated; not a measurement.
{"formula": "LiTa3O8", "space_group": "C2/c", "property": "point defect", "of": {"defect": "Ta on Li's site"}, "method": {"name": "DD-RSH-CAM supercell at one k-point, with the atoms held where r²SCAN left them after a search in PBEsol, and corrected for its size", "program": "VASP 6.6.1, with our DFT code for the band gap and the permittivities, and pydefect 0.10.1 for the correction"}, "notes": ["Charges from +4 to +2 were calculated, in a supercell of 96 atoms whose images lie 10.1 Å apart. There, at one mean-value k-point, away from Γ, VASP relaxed twelve defect structures with PBEsol, and then, with r²SCAN, the best at each charge that the defect held. A relaxation stops, often at its first step in the second functional, once it is predicted to gain under 4 meV more in the first or 8 meV in the second, and that gain is counted. One that runs out of steps may have up to 50 meV left. The size correction (after Kumagai and Oba) uses a static permittivity of 24 to 30 by axis.", "Where Ta has a partly filled d or f shell, its levels are less sure, since its structures and spins come from semilocal functionals, and a hybrid too can misplace such a shell.", "Only the nearest neighbours are listed, so longer bonds may be left out.", "The remaining notes are on the crystal's structure and ground state.", "In a wide-gap oxide of Ti, V, Nb, Ta, Mo or W, the gap in r²SCAN is typically 0 to 15% below the measured edge of absorption, by our tests."], "caution": "Some of these results are doubtful; see the notes after them.", "structure": {"cell": {"a": 9.429, "b": 11.566, "c": 5.045, "beta": 90.94}, "sites": [["Li", "4e", 0, 0.1572, 0.25], ["Ta", "4e", 0, 0.6692, 0.25], ["Ta", "8f", 0.2406, 0.0868, 0.7463], ["O", "8f", 0.1166, 0.3219, 0.0754], ["O", "8f", 0.1167, 0.1969, 0.6048], ["O", "8f", 0.1325, 0.4365, 0.5817], ["O", "8f", 0.1461, 0.0491, 0.064]], "relaxed_in": "r²SCAN", "starting_structure": "a measured one from the Crystallography Open Database"}, "values": {"host_band_gap_eV": 6.08, "stable_charges": null, "transition_levels": [{"charges": "+4/+3", "above_valence_band_eV": 4.69, "below_conduction_band_eV": 1.39}, {"charges": "+3/+2", "above_valence_band_eV": 5.02, "below_conduction_band_eV": 1.06}, {"charges": "+2/+1", "above_valence_band_eV": null, "below_conduction_band_eV": null}, {"charges": "+1/0", "above_valence_band_eV": null, "below_conduction_band_eV": null}]}, "ground_state": {"method": "r²SCAN", "program": "our DFT code", "energy_above_hull_meV_per_atom": 0, "magnetic_order": "none"}, "notes_on_the_results": {"notes": ["VASP then ran DD-RSH-CAM on three of the defect's structures and on the perfect cell, with the atoms held. Those are the states that were stable in r²SCAN or might become so, with any other spin that lay lowest in PBEsol but that neither of the two could hold, and the hybrid hasn't tested any other charge. The valence-band top is the perfect cell's highest level, moved by r²SCAN's step from its k-point to the true top, and the gap of 6.1 eV is DD-RSH-CAM's by our DFT code. These values leave out spin–orbit coupling, which narrows the ground state's gap by 0.03 eV. DD-RSH-CAM's share of exact exchange falls from 100% at short range to 21% at long range, which is the inverse of the crystal's electronic permittivity, and is half way between at 0.3 Å. Where a band edge is made of d levels whose shell isn't full, DD-RSH-CAM's gap can be far too wide: by 1 to 3 eV in the monoxides from MnO to NiO (Liu et al., 2020, J. Phys.: Condens. Matter 32, 015502). In our tests it is 0.7 eV too wide in TiO₂, whose shell is empty, and in LiCoO₂, whose cobalt has no moment, it is 6.5 eV where HSE06 gives 4.2.", "As the Fermi level rises through the gap, the defect's charge seems to go from +4 to +3, then +2, then +1, then 0. (+4/+3) lies 4.69 eV above the valence-band top and 1.39 eV below the conduction-band bottom. (+3/+2) lies 5.02 eV above the valence-band top and 1.06 eV below the conduction-band bottom. (+2/+1) isn't settled: at a charge of +1, its electron might trap itself in so polar a crystal, and no distortion that would trap it was calculated. (+1/0) isn't settled: at a charge of +1, its electron might trap itself in so polar a crystal, and no distortion that would trap it was calculated. It isn't known whether the defect can turn negative.", "Counting from the valence-band top, the study from r²SCAN's energies, in HSE06's gap of 4.9 eV, has (+4/+3) at 4.10 eV; (+3/+2) at 4.19 eV; (+2/+1) not settled; (+1/0) not settled. That puts (+4/+3) 0.84 eV and (+3/+2) 0.75 eV below HSE06's conduction-band bottom. Not all of that study's levels are settled.", "At a charge of +4, it has 6 O at 1.96 to 2.09 Å, where Li had 6 O at 2.09 to 2.38 Å. At a charge of +3, with one unpaired electron and 72% of the atoms' spin on one Ta, it has 6 O at 1.99 to 2.11 Å, where Li had 6 O at 2.09 to 2.38 Å. At a charge of +2, it has 6 O at 1.99 to 2.17 Å, where Li had 6 O at 2.09 to 2.38 Å, and lies 0.3 Å off the site.", "At a charge of +4, DD-RSH-CAM leaves a force of 1.0 eV/Å, net of any in the perfect cell, on an atom, so that state might gain up to some tenths of an eV by relaxing.", "The remaining notes are on the crystal's structure and ground state.", "The crystal's relaxation moved far from the starting structure."], "on_the_method": {"known_error": "This sort of defect wasn't checked systematically, but donors' levels deeper than 0.1 eV were 0.4 eV from measured ones on average, and anion vacancies' 0.2 eV."}}, "run_times": {"this_property": ["Our DFT code, r²SCAN DFPT permittivity and Born charges with their ground state (24 atoms, 36 k-points, further k-points of its own for the field's response): 11 s on 16 vCPUs (AMD EPYC).", "Our DFT code, RPA@r²SCAN dielectric matrix at one q-point with its ground state (24 atoms, 2 k-points, 1,147 empty bands, 150 eV screening cutoff): 28 s on 16 vCPUs (AMD EPYC).", "Our DFT code, DD-RSH-CAM single point (24 atoms, 24 k-points): 82 s on 16 vCPUs (AMD EPYC).", "Our DFT code, DD-RSH-CAM's screened stand-in single point with band energies (24 atoms, 24 k-points, bands at 3 k-points): 2.3 min on 16 vCPUs (AMD EPYC).", "Our DFT code, r²SCAN single point (24 atoms, 36 k-points): 11 s on 4 vCPUs (AMD EPYC).", "Our DFT code, HSE06 single point with band energies (24 atoms, 24 k-points, bands at 3 k-points): 90 s on 16 vCPUs (AMD EPYC).", "Our DFT code, r²SCAN single point with band energies (24 atoms, 90 k-points, bands at 4 k-points): 9 s on 16 vCPUs (AMD EPYC).", "Our DFT code, r²SCAN DFPT Γ-point phonons, permittivity and Born charges with their ground state (24 atoms, 36 k-points, further k-points of its own for the field's response): 46 s on 16 vCPUs (AMD EPYC).", "pydefect, finite-size charge corrections, 19 runs: 2 to 4 s each on 4 vCPUs, summing to 49 s.", "Its runs, timed or not, include those on the perfect crystal, and the semilocal search for the defect's structures."]}}